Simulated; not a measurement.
{"material": "amorphous SiO₂/largely crystalline HfO₂ with an oxide layer of 75% Li and 25% Sc", "family": "dipole layers between amorphous silica and largely crystalline hafnia", "design": {"dopant": "Li", "codopant": "Sc", "share": 25}, "added_cations_1e14_per_cm2": {"Li": 5.44, "Sc": 1.81}, "method": "Learned potentials made this structure. NEP89 quenched the two films, and PET-MAD relaxed them, and then, with every mass set to 25 u, melted the middle of the stack at 5000 K, held it at 3200 K for 4.5 ps, cooled it to 1400 K in 9 ps and then to 100 K, and relaxed it. r²SCAN at 500 eV (PAW, Γ point, dipole correction) then relaxed it for up to 12 steps, towards 0.12 eV/Å. Atoms tagged 0 stayed where the potentials put them, and those tagged 2 moved as one body. The undoped stacks' and crystalline oxides' values were calculated beforehand in the DFT code, with the same PAW files. A threshold shift is the vacuum step of a blank, which is the same stack with a layer of HfO₂, less this stack's.", "check_against_measurements": "This method missed its check: for six elements, differences between mean shifts were 0.32 V off, where 0.25 was allowed and predicting no change gives 0.44. That supports a large change's direction, and not its size. The other quantities are unchecked. No measured shift was compared for Li. Measured with Sc alone, in other stacks: −0.05 V for a whole film of its oxide, with fixed charge taken out (Adachi et al., ECS Transactions 11(4), 157, 2007).", "limits": "There is no silicon channel, gate metal or fixed charge, and the layer was put at the interface by hand. The potentials have no explicit long-range electrostatics. PET-MAD's energies favour large dipoles more than r²SCAN's do, so it probably exaggerates differences between layers. The slab's free faces can set its gap. The melt's height is fixed by an assumed volume for each oxide, which the added thickness mostly repeats.", "note": "This is one small glass. Its step scatters from glass to glass by 0.6 to 1.2 V, depending on the layer, so only the mean of many is a prediction. A state's shares are as the DFT code divides it among the atoms, and another division would give other shares.", "zero_of_the_shifts": "The blank only adds HfO₂ to HfO₂, which should shift nothing, yet its vacuum step lies 0.26 ± 0.05 V from that of the stack with no layer, for an unknown cause. So the zero of these shifts is unsure by about that much, and those from the blank were mostly more negative than the measured ones.", "threshold_shift_of_all_cells_V": {"mean": -0.676, "standard_error": 0.066, "cells": 127, "mean_from_the_stack_with_no_layer": -0.414}, "r2SCAN": {"vacuum_step_hafnia_less_silica_eV": -0.845, "slab_gap_eV": 4.36, "highest_filled_state_shares": {"Si": 0.01, "O": 0.94, "Hf": 0.04, "Li": 0.01, "Sc": 0.01}, "lowest_empty_state_shares": {"Si": 0.0, "O": 0.4, "Hf": 0.6, "Li": 0.0, "Sc": 0.0}, "threshold_shift_V": -0.422, "largest_force_left_eV_per_angstrom": 0.08, "dopants": {"Li": {"effective_coordination_number": 2.97, "oxygen_bond_angstrom": 1.948, "share_of_its_oxygens_on_Si": 0.5, "share_of_its_oxygens_on_Hf": 0.62}, "Sc": {"effective_coordination_number": 4.84, "oxygen_bond_angstrom": 2.112, "share_of_its_oxygens_on_Si": 0.55, "share_of_its_oxygens_on_Hf": 0.64}}, "Si_O_Si_bridges": 42, "oxygens_on_one_Si": 12, "O_O_bonds": 0}, "structure_from_the_learned_potentials": {"cell_angstrom": [10.5, 10.5, 28.0], "elements": "Si O Si O O O O O O Si O O Si O O O Si O O O Si O O O Si O O O O O Si O Si Si Si Si Si Si O O O O O Si Si O O O Si O O Si O Si Si O O Si O Si O O O O Si O O O O O Si O O O O Hf O O O O Hf O O Hf O Hf Hf O O O O O Hf O Hf O Hf O Hf Hf Hf O Hf O Hf O Hf O Hf O O Hf O O Hf O Hf O O O O O O Hf Hf Hf Hf O O O O Hf O O O O O O O O O Hf O O Li O Li Li Li Li Sc O O Li O O O Sc", "tags": "11010110011110111000000011111010111100011100100100101001100110111001000112222112122212121111211211121212221122211211221112111221122222221111221211111111111111", "positions_angstrom": [[7.516, 3.121, 14.182], [8.387, 2.737, 12.886], [9.562, 9.841, 6.598], [10.138, 6.703, 11.145], [8.583, 8.67, 5.989], [9.078, 4.297, 10.961], [0.786, 0.302, 14.289], [3.155, 3.699, 8.153], [9.185, 4.072, 5.893], [3.473, 7.118, 11.068], [0.389, 9.219, 11.956], [9.101, 9.452, 13.842], [7.548, 8.117, 9.859], [2.905, 9.26, 7.885], [3.35, 8.485, 10.195], [5.714, 3.538, 9.873], [2.21, 9.244, 9.374], [1.441, 1.63, 7.588], [7.373, 2.01, 6.072], [2.531, 6.176, 7.602], [7.741, 3.559, 6.524], [5.068, 5.57, 7.882], [2.299, 7.861, 5.662], [6.284, 1.317, 8.344], [0.173, 9.478, 13.56], [1.581, 2.817, 9.914], [8.951, 8.81, 10.224], [3.62, 5.033, 13.774], [10.252, 1.769, 11.286], [8.574, 0.166, 7.614], [3.719, 1.011, 12.708], [7.752, 3.458, 8.179], [5.486, 9.104, 11.913], [6.813, 2.586, 9.249], [4.513, 3.723, 13.966], [8.921, 2.712, 11.366], [7.122, 0.737, 7.087], [2.515, 6.272, 5.985], [0.587, 4.054, 7.608], [1.683, 0.199, 9.87], [4.311, 2.563, 12.757], [3.666, 5.78, 10.008], [2.121, 0.061, 5.684], [1.067, 1.28, 6.019], [8.807, 5.836, 11.426], [4.037, 5.784, 5.508], [10.129, 0.573, 5.685], [0.926, 8.273, 9.542], [3.575, 5.255, 8.437], [0.416, 9.106, 7.109], [8.321, 4.074, 15.278], [7.108, 8.424, 6.688], [7.394, 1.788, 15.098], [5.492, 5.781, 6.322], [1.964, 9.177, 6.559], [6.384, 8.984, 10.53], [4.532, 10.469, 11.747], [1.657, 3.068, 8.324], [7.347, 8.009, 8.248], [1.277, 1.467, 10.805], [7.614, 6.528, 10.429], [6.373, 9.893, 6.529], [4.788, 7.576, 11.927], [2.279, 6.83, 12.068], [10.381, 8.252, 10.759], [0.985, 2.749, 5.31], [1.237, 5.369, 5.437], [7.847, 2.033, 10.377], [6.233, 7.219, 6.056], [6.572, 4.59, 5.996], [0.334, 4.105, 6.007], [8.44, 6.011, 12.977], [3.97, 6.665, 19.038], [2.37, 7.948, 20.869], [0.607, 3.015, 22.684], [4.119, 6.834, 21.156], [5.865, 5.428, 20.67], [0.652, 0.859, 18.913], [4.023, 1.345, 19.032], [7.624, 0.208, 22.621], [6.005, 0.103, 18.386], [4.115, 3.019, 22.683], [0.614, 0.206, 22.627], [4.113, 1.584, 21.158], [2.645, 0.961, 16.791], [0.619, 6.832, 21.163], [9.273, 5.253, 18.566], [7.611, 3.018, 22.68], [7.246, 4.316, 18.062], [7.65, 6.651, 19.035], [2.07, 8.985, 17.265], [9.633, 3.5, 17.84], [9.362, 4.167, 22.258], [9.321, 9.196, 16.975], [5.822, 5.574, 18.584], [2.358, 0.171, 20.673], [9.261, 0.028, 18.488], [5.777, 6.98, 17.129], [7.858, 2.652, 17.082], [2.361, 4.166, 22.258], [2.517, 10.462, 18.553], [5.863, 2.699, 20.863], [9.185, 5.922, 14.922], [4.112, 5.458, 22.624], [0.609, 1.581, 21.156], [4.126, 8.267, 22.684], [7.736, 7.916, 17.183], [0.621, 6.101, 19.002], [5.864, 4.168, 22.252], [7.619, 8.267, 22.682], [5.87, 7.951, 20.861], [3.839, 7.766, 17.113], [4.372, 9.388, 18.326], [9.362, 5.427, 20.677], [2.418, 5.248, 18.501], [4.124, 3.122, 15.406], [9.372, 9.42, 22.253], [9.373, 7.949, 20.869], [2.037, 3.571, 17.49], [6.646, 9.729, 16.478], [7.755, 1.437, 18.943], [0.624, 8.264, 22.69], [9.204, 6.332, 16.942], [3.918, 2.576, 17.267], [2.29, 9.94, 15.338], [7.615, 1.583, 21.152], [5.872, 9.416, 22.253], [4.354, 4.2, 18.409], [7.558, 9.352, 18.832], [5.867, 0.175, 20.67], [7.61, 5.46, 22.63], [7.619, 6.834, 21.157], [4.116, 0.208, 22.626], [2.36, 2.695, 20.872], [9.368, 0.174, 20.666], [2.356, 5.423, 20.674], [3.669, 0.362, 14.178], [0.637, 5.661, 14.649], [3.699, 8.375, 15.221], [6.293, 9.252, 13.263], [0.613, 5.456, 22.634], [2.371, 9.417, 22.258], [9.23, 1.167, 16.797], [9.361, 2.702, 20.864], [0.546, 2.334, 17.483], [2.695, 6.153, 16.739], [7.7, 8.121, 13.518], [6.296, 5.278, 9.53], [1.878, 4.588, 15.767], [5.32, 9.535, 14.795], [8.317, 10.381, 15.42], [1.163, 8.402, 14.332], [6.142, 3.909, 13.853], [4.301, 3.515, 11.005], [5.877, 1.845, 17.281], [7.928, 7.483, 15.216], [2.255, 1.347, 12.068], [2.306, 6.643, 14.016]]}, "structure_after_r2SCAN": {"cell_angstrom": [10.5, 10.5, 28.0], "elements": "Si O Si O O O O O O Si O O Si O O O Si O O O Si O O O Si O O O O O Si O Si Si Si Si Si Si O O O O O Si Si O O O Si O O Si O Si Si O O Si O Si O O O O Si O O O O O Si O O O O Hf O O O O Hf O O Hf O Hf Hf O O O O O Hf O Hf O Hf O Hf Hf Hf O Hf O Hf O Hf O Hf O O Hf O O Hf O Hf O O O O O O Hf Hf Hf Hf O O O O Hf O O O O O O O O O Hf O O Li O Li Li Li Li Sc O O Li O O O Sc", "tags": "11010110011110111000000011111010111100011100100100101001100110111001000112222112122212121111211211121212221122211211221112111221122222221111221211111111111111", "positions_angstrom": [[7.483, 2.606, 14.112], [8.24, 2.346, 12.724], [9.562, 9.841, 6.598], [10.239, 6.38, 11.009], [8.583, 8.67, 5.989], [9.151, 4.006, 10.891], [0.736, -0.262, 14.24], [3.155, 3.699, 8.153], [9.185, 4.072, 5.893], [3.56, 7.01, 11.084], [0.481, 8.853, 11.881], [9.054, 8.818, 13.667], [7.688, 7.936, 9.825], [2.905, 9.26, 7.885], [3.414, 8.402, 10.238], [5.848, 3.445, 10.015], [2.258, 9.093, 9.369], [1.441, 1.63, 7.588], [7.373, 2.01, 6.072], [2.531, 6.176, 7.602], [7.741, 3.559, 6.524], [5.068, 5.57, 7.882], [2.299, 7.861, 5.662], [6.284, 1.317, 8.344], [0.125, 8.947, 13.47], [1.605, 2.675, 9.902], [9.145, 8.545, 10.054], [3.628, 4.556, 13.666], [10.328, 1.549, 11.318], [8.574, 0.166, 7.614], [3.747, 0.605, 12.712], [7.752, 3.458, 8.179], [5.673, 8.866, 11.99], [6.89, 2.528, 9.253], [4.511, 3.279, 14.021], [8.963, 2.429, 11.295], [7.122, 0.737, 7.087], [2.515, 6.272, 5.985], [0.587, 4.054, 7.608], [1.605, 0.007, 9.811], [4.407, 2.106, 12.84], [3.737, 5.726, 9.994], [2.121, 0.061, 5.684], [1.067, 1.28, 6.019], [8.889, 5.549, 11.302], [4.037, 5.784, 5.508], [10.129, 0.573, 5.685], [1.088, 7.979, 9.455], [3.575, 5.255, 8.437], [0.416, 9.106, 7.109], [8.43, 3.474, 15.116], [7.108, 8.424, 6.688], [7.269, 1.218, 14.927], [5.492, 5.781, 6.322], [1.964, 9.177, 6.559], [6.653, 8.798, 10.683], [4.72, 10.19, 11.782], [1.657, 3.068, 8.324], [7.347, 8.009, 8.248], [1.328, 1.288, 10.763], [7.72, 6.32, 10.323], [6.373, 9.893, 6.529], [4.928, 7.38, 11.893], [2.399, 6.631, 12.079], [10.516, 7.928, 10.646], [0.985, 2.749, 5.31], [1.237, 5.369, 5.437], [7.983, 1.794, 10.197], [6.233, 7.219, 6.056], [6.572, 4.59, 5.996], [0.334, 4.105, 6.007], [8.482, 5.678, 12.843], [3.802, 5.853, 18.91], [2.196, 7.036, 20.747], [0.433, 2.103, 22.562], [3.945, 5.923, 21.034], [5.691, 4.516, 20.548], [0.468, 0.038, 18.783], [3.863, 0.523, 18.916], [7.449, -0.704, 22.499], [5.817, -0.721, 18.272], [3.941, 2.107, 22.561], [0.44, -0.706, 22.505], [3.939, 0.672, 21.036], [2.492, 0.234, 16.702], [0.445, 5.92, 21.041], [9.092, 4.429, 18.427], [7.437, 2.106, 22.558], [7.036, 3.545, 17.798], [7.473, 5.788, 18.924], [1.932, 8.242, 17.103], [9.416, 2.634, 17.793], [9.188, 3.255, 22.135], [9.155, 8.373, 16.868], [5.647, 4.763, 18.457], [2.184, -0.741, 20.55], [9.08, -0.795, 18.328], [5.608, 6.18, 17.007], [7.66, 1.816, 16.975], [2.187, 3.255, 22.136], [2.346, 9.668, 18.436], [5.689, 1.787, 20.74], [9.169, 5.342, 14.806], [3.938, 4.546, 22.502], [0.435, 0.669, 21.033], [3.952, 7.355, 22.562], [7.576, 7.116, 17.086], [0.437, 5.267, 18.879], [5.69, 3.256, 22.13], [7.445, 7.355, 22.56], [5.696, 7.039, 20.739], [3.695, 6.992, 17.009], [4.182, 8.565, 18.268], [9.188, 4.515, 20.555], [2.244, 4.456, 18.364], [3.982, 2.666, 15.408], [9.198, 8.508, 22.131], [9.199, 7.037, 20.747], [1.859, 2.803, 17.356], [6.394, 8.934, 16.395], [7.544, 0.599, 18.817], [0.45, 7.352, 22.568], [9.056, 5.572, 16.831], [3.772, 1.817, 17.174], [2.211, 9.296, 15.225], [7.44, 0.671, 21.029], [5.698, 8.505, 22.131], [4.165, 3.383, 18.362], [7.375, 8.52, 18.706], [5.693, -0.737, 20.548], [7.436, 4.548, 22.508], [7.445, 5.922, 21.035], [3.942, -0.704, 22.504], [2.186, 1.783, 20.75], [9.194, -0.738, 20.544], [2.182, 4.511, 20.552], [3.571, -0.205, 14.091], [0.6, 5.05, 14.505], [3.584, 7.662, 15.103], [6.411, 8.912, 13.407], [0.439, 4.544, 22.512], [2.197, 8.505, 22.136], [8.945, 0.294, 16.623], [9.187, 1.79, 20.742], [0.396, 1.572, 17.384], [2.546, 5.404, 16.614], [7.662, 7.426, 13.379], [6.205, 5.216, 9.617], [1.839, 3.833, 15.572], [5.197, 8.713, 14.79], [7.973, 9.554, 15.176], [1.04, 7.814, 14.245], [6.129, 3.506, 13.986], [4.496, 3.246, 11.204], [5.682, 1.019, 17.13], [7.803, 6.878, 15.105], [2.355, 1.045, 11.977], [2.265, 6.108, 13.977]]}, "run_times": ["melt and quench of 2 cells with the learned potential PET-MAD, 64 runs (158 atoms): 2,094 to 6,253 s each on 4 vCPUs (AMD EPYC, Intel Xeon).", "r²SCAN relaxation, 127 runs (158 atoms): 86 to 1,004 s each on 16 vCPUs (AMD EPYC, Intel Xeon).", "HSE06 single point, 4 runs (158 atoms): 359 to 595 s each on 16 vCPUs (AMD EPYC, Intel Xeon)."]}